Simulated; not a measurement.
{"formula": "CoSb2O6", "space_group": "P4_2/mnm", "property": "sound speeds, the Debye temperature, and rough estimates of the thermal conductivity", "method": {"name": "Christoffel's equation for sound, starting from the crystal as relaxed in vdW-DF2", "program": "VASP 6.6.1", "run_in": "vdW-DF2", "by_quantity": ["Debye temperature, longitudinal speed of sound, transverse speed of sound: vdW-DF2, from the elastic constants"], "in_general": "The elastic constants, from strained cells in the ground state's own method, give the speeds and the Debye temperature. Cahill's model gives the conductivity of a glass, and Slack's formula a rough one for the crystal, with no scattering calculated and the anharmonicity guessed from Poisson's ratio. In our test on 51 measured crystals, with r²SCAN's elastic constants, Slack's was typically off by a factor of 2.6, either way. The ground state's own program gives the stresses. Our own scripts fit the elastic constants to them, and apply the published formulas.", "caveats": ["The ground state's runs didn't search the filling of the open d or f shell, so a state of lower energy, perhaps with a gap, may have been missed."]}, "structure": {"cell": {"a": 4.798, "c": 9.691}, "sites": [["Co", "2a", 0, 0, 0], ["Sb", "4e", 0, 0, 0.3324], ["O", "4f", 0.3064, 0.3064, 0], ["O", "8j", 0.3048, 0.3048, 0.3305]], "relaxed_in": "vdW-DF2", "starting_structure": "a measured one from the Crystallography Open Database"}, "values": {"longitudinal_sound_speed_of_a_polycrystal_in_km/s": 6.43, "shear_sound_speed_of_a_polycrystal_in_km/s": 3.56, "Debye_mean_of_the_sound_speeds_in_km/s": 3.89, "highest_sound_speed_in_any_direction_in_km/s": 7.21, "lowest_sound_speed_in_any_direction_in_km/s": 2.45, "acoustic_impedance_of_a_polycrystal_in_MRayl": 38.2, "Debye_temperature_from_the_elastic_constants_in_K": 500, "least_lattice_thermal_conductivity_at_300_K_by_Cahill's_model_in_W/(m_K)": 1.17, "lattice_thermal_conductivity_at_300_K_by_Slack's_formula_in_W/(m_K)": null}, "notes_on_the_results": {"notes": ["Sound, from the elastic constants by VASP's vdW-DF2: in a polycrystal 6.43 km/s lengthwise and 3.56 in shear, from a bulk modulus of 145 GPa, a shear modulus of 75.1 GPa and a density of 5.93 g/cm³. Its acoustic impedance is 38.2 MRayl.", "The three waves' speeds in km/s are 5.67, 4.91 and 3.52 along a; 7.21, 3.52 and 3.52 along c. Over all directions they range from 2.45 to 7.21.", "Debye temperature: 500 K, from a mean speed of 3.89 km/s, which is over the single crystal's directions and weights the slowest waves most.", "Cahill's model gives 1.17 W/(m K) at 300 K for the conductivity that its lattice would have as a glass, which is roughly the least that it could have.", "In vdW-DF2 it is a metal, whose electrons carry and scatter heat, so Slack's estimate is left out."]}, "run_times": {"this_calculation": ["The learned potential PET-OMat, finite-difference Hessian to precondition DFT's relaxation, 7 runs (36 atoms): 19 to 22 s each on 4 vCPUs (AMD EPYC), summing to 2.5 min.", "VASP, vdW-DF2 relaxation in a fixed cell for the elastic constants, 7 runs (36 atoms, 396 k-points, spin-polarised): from 1.8 h (2 steps) to 9.1 h (4 steps) on 32 vCPUs, summing to 41 h.", "Together these used 1310 vCPU-hours."]}}